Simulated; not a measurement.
{"formula": "Sc5Ge4", "space_group": "C2/m", "property": "relaxed structure and formation energy", "method": {"name": "r²SCAN", "program": "dft", "known_error": "On alloys and other crystals with few anions or none in our tests, it missed measured formation enthalpies by 0.05 eV per atom and volumes by 1.5% on average. Its competing phases and elements may have used any of our builds. Put on one zero, their energies agreed within 0.13 meV per atom in nine of ten, but about one magnetic run in fifty ended in another state."}, "notes": ["A learned potential took the relaxation's first steps, and DFT finished it. No distortion of lower symmetry was looked for, except any that an order of spins or orbitals brings, so the crystal may be unstable against one.", "The hull is built from a list of measured and predicted phases of these elements, in the same method. Most of those were relaxed by a learned potential and then loosely by DFT, which in a few left the potential's cell as it was.", "In our tests the cohesive energies of 22 transition metals missed by 0.4 eV per atom on average, and a compound carries its elements' errors in proportion.", "The states at the Fermi level are averaged over about 0.1 eV.", "A label such as Sc1 counts that element's sites, in the structure's order.", "The formation energy is relative to hcp Sc (ferromagnetic in r²SCAN, unlike the real metal; the moments lower that metal by about 40 meV per Sc atom) and diamond Ge."], "caution": "Some of these results are doubtful; see the notes after them.", "values": {"formation_energy_eV_per_atom": -0.838, "energy_above_hull_meV_per_atom": 89, "cohesive_energy_eV_per_atom": 4.8, "band_gap_eV": 0.0, "states_at_fermi_level_per_eV_per_atom": 0.39, "unenhanced_sommerfeld_coefficient_mJ_per_K2_per_mol_of_atoms": 0.93, "density_g_per_cm3": 4.83, "volume_Å3_per_atom": 19.68, "magnetic_order": "ferromagnetic", "kind_of_order_is_decided_in_this_method": true, "net_moment_μB_per_formula_unit": 1.01, "dimensions_of_bonding": 3, "is_polar": false, "nearest_neighbours_Å": {"Ge–Ge": 2.6, "Sc–Ge": 2.68}, "neighbours": {"Sc1": "4 Ge at 2.68 Å and 8 Sc (4 at 3.19, 2 at 3.37 and 2 at 3.40 Å)", "Sc2": "7 Ge at 2.74 to 3.09 Å and 8 Sc at 3.26 to 3.79 Å", "Sc3": "6 Ge at 2.81 to 3.03 Å and 9 Sc at 3.19 to 3.79 Å", "Ge1": "2 Ge at 2.60 and 2.71 Å and 7 Sc at 2.74 to 3.09 Å", "Ge2": "1 Ge at 2.60 Å and 8 Sc at 2.68 to 3.03 Å"}, "lowest_mixture_of_other_formulas": [{"formula": "Sc4Ge3", "space_group": "I-43d", "share_of_atoms": 0.778, "formation_energy_eV_per_atom": -0.928, "structure_is_from": "OQMD"}, {"formula": "ScGe", "space_group": "Cmcm", "share_of_atoms": 0.222, "formation_energy_eV_per_atom": -0.895, "structure_is_from": "the Materials Project"}], "energy_above_that_mixture_meV_per_atom": 83}, "structure": {"cell": {"a": 10.14, "b": 4.078, "c": 9.277, "beta": 112.58}, "sites": [["Sc", "2a", 0, 0, 0], ["Sc", "4i", 0.0944, 0, 0.3899], ["Sc", "4i", 0.2449, 0, 0.8319], ["Ge", "4i", 0.3652, 0, 0.3903], ["Ge", "4i", 0.4537, 0, 0.1618]], "relaxed_in": "r²SCAN", "before_relaxation": {"source": "a calculated one from the Alexandria database", "space_group": "C2/m", "cell": {"a": 10.137, "b": 4.102, "c": 9.327, "beta": 113.02}, "sites": [["Sc", "2a", 0, 0, 0], ["Sc", "4i", 0.0934, 0, 0.3894], ["Sc", "4i", 0.2447, 0, 0.832], ["Ge", "4i", 0.3643, 0, 0.3897], ["Ge", "4i", 0.4539, 0, 0.1616]]}}, "notes_on_the_results": {"notes": ["The crystal lies 89 meV per atom above another structure of this formula, one from the Materials Project in space group Pnma. That structure has a formation energy of −0.927 eV per atom and 19.8 Å³ per atom, and is listed with 36 atoms in its primitive cell. On its own mesh of k-points, that structure's gap is zero in r²SCAN. The Materials Project or the COD lists a sample in that space group.", "DFT often gives a metal weak moments that the real one lacks, so this one's may not be real."]}, "run_times": {"relaxation_and_ground_state": ["The learned potential PET-MAD, first guess at the structure, which DFT may not use (9 atoms): 14 s on 4 vCPUs (AMD EPYC).", "r²SCAN single point, 2 runs (9 atoms): 10 s (200 k-points, light settings) and 17 s (64 k-points, spin-polarised) on 4 vCPUs (AMD EPYC).", "r²SCAN single point, 20 runs (spin-polarised): from 7 s (9 atoms, 200 k-points, light settings) to 1.9 min (36 atoms, 144 k-points) on 16 vCPUs (AMD EPYC), summing to 13 min.", "r²SCAN relaxation (9 atoms, 240 k-points, spin-polarised, 6 steps): 22 s on 16 vCPUs (AMD EPYC).", "r²SCAN single point with band energies (9 atoms, 576 k-points, bands at 333 k-points, spin-polarised): 42 s on 16 vCPUs (AMD EPYC).", "Together these used 3.7 vCPU-hours."]}}